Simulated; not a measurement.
{"formula": "Ba5Ga4Se10", "space_group": "Fmm2", "property": "electric field gradients and quadrupole couplings", "method": {"name": "r²SCAN+rVV10", "program": "dft", "known_error": "In our tests on 74 crystals, 83 quadrupole couplings of various elements lay typically 10% from the measured ones, and within 25% four times in five, though small ones can be far off."}, "notes": ["The gradients are for atoms at rest. Vzz is the tensor's principal value of largest size. A coupling is the size of eQVzz/h, for the isotope's tabulated quadrupole moment Q (Stone, IAEA, INDC(NDS)-0833, 2021). A site's number counts its element's sites in the structure's order.", "The remaining notes are on the crystal's structure and ground state.", "The gap in r²SCAN+rVV10 is typically 20 to 30% too narrow, by our tests."], "caution": "Some of these results are doubtful; see the notes after them.", "structure": {"cell": {"a": 12.485, "b": 14.039, "c": 12.271}, "sites": [["Ba", "4a", 0, 0, 0], ["Ba", "8b", 0.25, 0.25, 0.099], ["Ba", "8d", 0.1443, 0, 0.3519], ["Ga", "8c", 0, 0.2509, 0.3438], ["Ga", "8d", 0.098, 0, 0.716], ["Se", "8c", 0, 0.1472, 0.1922], ["Se", "8c", 0, 0.1534, 0.4996], ["Se", "8d", 0.2465, 0, 0.5972], ["Se", "16e", 0.1524, 0.1416, 0.8372]], "relaxed_in": "r²SCAN+rVV10", "starting_structure": "a calculated one from the Materials Project"}, "values": {"sites": {"Ba1": {"Vzz_1e21_V_per_m2": -1.67, "asymmetry": 0.72, "isotope": "137Ba", "quadrupole_coupling_size_MHz": 9.53, "highest_NQR_line_MHz": 5.16}, "Ba2": {"Vzz_1e21_V_per_m2": 4.15, "asymmetry": 0.87, "isotope": "137Ba", "quadrupole_coupling_size_MHz": 23.7, "highest_NQR_line_MHz": 13.2}, "Ba3": {"Vzz_1e21_V_per_m2": -7.56, "asymmetry": 0.62, "isotope": "137Ba", "quadrupole_coupling_size_MHz": 43.1, "highest_NQR_line_MHz": 22.9}, "Ga1": {"Vzz_1e21_V_per_m2": 4.43, "asymmetry": 0.7, "Vzz_axis": "along a", "isotope": "69Ga", "quadrupole_coupling_size_MHz": 18.3, "highest_NQR_line_MHz": 9.88}, "Ga2": {"Vzz_1e21_V_per_m2": -12.5, "asymmetry": 0.19, "Vzz_axis": "at 25° to its shortest bond (to Se)", "isotope": "69Ga", "quadrupole_coupling_size_MHz": 51.8, "highest_NQR_line_MHz": 26.0}, "Se1": {"Vzz_1e21_V_per_m2": 18.2, "asymmetry": 0.3}, "Se2": {"Vzz_1e21_V_per_m2": 23.8, "asymmetry": 0.32}, "Se3": {"Vzz_1e21_V_per_m2": 25.2, "asymmetry": 0.1}, "Se4": {"Vzz_1e21_V_per_m2": -16.4, "asymmetry": 0.78}}}, "ground_state": {"method": "r²SCAN+rVV10", "program": "dft", "energy_above_hull_meV_per_atom": 2, "magnetic_order": "none"}, "notes_on_the_results": {"notes": ["By Löwdin's projections, Ga1's p orbital along the axis of Vzz holds 0.59 electrons, and the two across it 0.61 each on average; Ga2's p orbital along the axis of Vzz holds 0.75 electrons, and the two across it 0.52 each on average. These counts move charge from anions to cations, so they compare only between sites with like neighbours, and to about 0.03 electron. In our tests such counts followed large changes of a gradient, but not always those of about 10%.", "Where the asymmetry is near 1, Vzz's sign and axis say little."]}, "run_times": {"this_property": ["r²SCAN+rVV10 single point with electric field gradients (19 atoms, 75 k-points): 25 s on 16 vCPUs (AMD EPYC).", "r²SCAN+rVV10 single point (19 atoms, 75 k-points): 35 s on 16 vCPUs (AMD EPYC).", "Together these used 16 vCPU-minutes."]}}